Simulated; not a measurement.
{"material": "4 layers of BN, stacked as Ab Bc Ca Ac", "series": ["4 layers of BN: the stacking changes"], "method": "Plane-wave PAW DFT in VASP, with static nuclei and a dipole correction, for a free-standing stack. It's relaxed in r²SCAN+rVV10 at 550 eV and 15×15 k-points, and again in each of rev-vdW-DF2, optB86b-vdW and LDA, on that method's own lattice. The lattice is the lone layer's. HSE06-D3(BJ) gives single points on the r²SCAN+rVV10 structures, at 450 eV and 12×12 k-points. Levels are generalised Kohn–Sham ones, on the mesh and the lines of symmetry, or for HSE06 on its mesh and at the main method's edges and valleys. Spin–orbit coupling is left out unless it's named, and starts with spin were tried in r²SCAN+rVV10. Each layer's type of structure is assumed, and it may never have been made in that form. The stacking is chosen, and keeps its threefold symmetry. It needn't be the lowest. The FFT grids are set by hand, so that compared runs share them, and VASP warns wherever one is under its accurate size.", "definitions": "A stacking's letters are its planes' sites from the bottom, with capitals for the anions and a space between layers. Two layers are parallel if the sites run the same way from the first plane of each to its second. The binding energy is against the layers alone on the same lattice, per area of one interface, and a spacing is between the facing planes of atoms. The potential's step is the electrostatic potential in the vacuum above less that below, and so is positive where the dipole points up. An electron's vacuum level is that much higher below than above. The polarisation is the dipole per area, which is ε₀ times the step. The moved electrons are those that cross the middle of a gap as the layers are put together.", "known_errors": ["Against measurements, r²SCAN+rVV10's mean absolute error, as a share of their mean, is 16% for the steps of BN's and four dichalcogenides' parallel stacks of 2 to 6 layers (chiefly Wang et al., arXiv:2108.07659, and Cao et al., arXiv:2407.20303; 14 values, mostly too low; 18% in changes between like cases, with 13 of 16 the right way; mark met); 0.3% for hexagonal layers' lattice constants, against their bulk crystals' (11 values, mostly too high; 2.2% in changes between like cases, with 53 of 53 the right way; mark met); 1.6% for the distances between layers' middles, against their bulk crystals' (13 values, mostly too high; 3.4% in changes between like cases, with 67 of 67 the right way; mark met). The marks are our own, and were set beforehand.", "r²SCAN+rVV10's steps are 10% off measured ones in bilayers and 20% in thicker stacks, for BN and dichalcogenides. It puts MoS₂'s above those of WS₂, MoSe₂ and WSe₂, where the one study of all four puts it lowest.", "The LDA has no long-range dispersion. Its binding energies in an early sample of bilayers differ from r²SCAN+rVV10's by 34% (144 cases, mostly below, and 50% at worst).", "Band edges and gaps weren't checked against measurements. These methods' gaps, HSE06's included, are usually under a free layer's quasiparticle gap."], "layers": [{"layer": "BN", "structure": "a flat honeycomb", "r²SCAN+rVV10": {"own_lattice_constant_A": 2.498, "strain_percent": 0.0, "size_of_its_own_step_V": 0.0}}], "each_layer_against_the_one_below": ["parallel", "parallel", "antiparallel"], "lattice_constant_A": {"r²SCAN+rVV10": 2.498, "rev-vdW-DF2": 2.509, "optB86b-vdW": 2.51, "LDA": 2.489}, "binding_energy_meV_per_A2": {"r²SCAN+rVV10": 21.16, "LDA": 10.18}, "spacings_from_the_bottom_A": {"r²SCAN+rVV10": [3.277, 3.267, 3.289], "rev-vdW-DF2": [3.272, 3.264, 3.289], "optB86b-vdW": [3.258, 3.251, 3.275], "LDA": [3.228, 3.234, 3.253]}, "potential's_step_mV": {"r²SCAN+rVV10": 243.5, "rev-vdW-DF2": 279.3, "optB86b-vdW": 289.5, "LDA": 297.6, "HSE06-D3(BJ)": 230.6}, "methods_agree_on_its_sign": "yes", "polarisation_pC_per_m": {"r²SCAN+rVV10": 2.156, "rev-vdW-DF2": 2.473, "optB86b-vdW": 2.563, "LDA": 2.635, "HSE06-D3(BJ)": 2.042}, "rise_of_the_mean_potential_at_the_atoms_from_each_layer_to_the_next_mV": {"r²SCAN+rVV10": [142.7, 122.6, -22.1], "rev-vdW-DF2": [162.7, 139.2, -24.0], "rev-vdW-DF2 with spin–orbit coupling": [162.7, 139.2, -24.0], "optB86b-vdW": [163.0, 144.1, -19.1], "LDA": [163.4, 145.3, -12.7], "HSE06": [134.0, 115.9, -19.8]}, "electrons_moved_up_across_each_gap_1e12_per_cm2": {"r²SCAN+rVV10": [-3.26, -3.2, 0.17]}, "gap_eV": {"r²SCAN+rVV10": 4.671, "rev-vdW-DF2": 4.019, "rev-vdW-DF2 with spin–orbit coupling": 4.019, "optB86b-vdW": 4.024, "LDA": 3.877, "HSE06": 5.411}, "valence_and_conduction_edges_against_the_vacuum_above_eV": {"r²SCAN+rVV10": [-5.85, -1.179], "rev-vdW-DF2": [-5.759, -1.74], "rev-vdW-DF2 with spin–orbit coupling": [-5.759, -1.74], "optB86b-vdW": [-5.718, -1.694], "LDA": [-5.839, -1.962], "HSE06": [-6.393, -0.982]}, "their_places": {"r²SCAN+rVV10": ["K, with 100%, 0%, 0% and 0% on the layers from the bottom", "M, with 5%, 23%, 47% and 25% on the layers from the bottom"], "rev-vdW-DF2 with spin–orbit coupling": ["K, with 100%, 0%, 0% and 0% on the layers from the bottom", "M, with 4%, 20%, 48% and 28% on the layers from the bottom"], "HSE06": ["K, with 100%, 0%, 0% and 0% on the layers from the bottom", "M, with 5%, 23%, 46% and 26% on the layers from the bottom"]}, "r²SCAN+rVV10_structure": {"cell_A": [[2.1632, -1.2489, 0.0], [2.1632, 1.2489, 0.0], [0.0, 0.0, 24.0]], "fractional_positions": {"N": "0.0000 0.0000 0.2952; 0.3333 0.3333 0.4318; 0.6667 0.6667 0.5679; 0.0000 0.0000 0.7050", "B": "0.3333 0.3333 0.2953; 0.6667 0.6667 0.4318; 0.0000 0.0000 0.5680; 0.6667 0.6667 0.7050"}}, "run_times": ["r²SCAN+rVV10 relaxation in VASP, 3 runs (2 atoms): 38 to 69 s each on 8 vCPUs (AMD EPYC).", "r²SCAN+rVV10 relaxation in VASP (8 atoms): 368 s on 16 vCPUs (Intel Xeon).", "r²SCAN+rVV10 single point and bands in VASP (8 atoms): 133 s on 32 vCPUs (Intel Xeon).", "rev-vdW-DF2 relaxation in VASP, 3 runs (2 to 8 atoms): 31 to 427 s each on 8 vCPUs (AMD EPYC).", "rev-vdW-DF2 single point and bands in VASP (8 atoms): 74 s on 16 vCPUs (AMD EPYC).", "rev-vdW-DF2 single point and bands with spin–orbit coupling in VASP (8 atoms): 406 s on 32 vCPUs (AMD EPYC).", "optB86b-vdW relaxation in VASP, 3 runs (2 to 8 atoms): 43 to 395 s each on 8 vCPUs (AMD EPYC, Intel Xeon).", "optB86b-vdW single point and bands in VASP (8 atoms): 80 s on 16 vCPUs (AMD EPYC).", "LDA relaxation in VASP, 3 runs (2 to 8 atoms): 16 to 152 s each on 8 vCPUs (AMD EPYC, Intel Xeon).", "LDA single point and bands in VASP (8 atoms): 45 s on 16 vCPUs (AMD EPYC).", "r²SCAN+rVV10 single points with spin in VASP (8 atoms): 384 s on 16 vCPUs (AMD EPYC).", "r²SCAN+rVV10 single points of the layers, together and alone, in VASP (8 atoms): 292 s on 16 vCPUs (AMD EPYC).", "HSE06-D3(BJ) single point in VASP (8 atoms): 313 s on 32 vCPUs (Intel Xeon)."]}